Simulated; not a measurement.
{"formula": "YSb", "space_group": "Fm-3m", "property": "relaxed structure and ground state", "method": {"name": "revTPSS", "program": "VASP 6.6.1", "in_general": "The crystal is relaxed with density functional theory in VASP, a plane-wave PAW code, using revTPSS, a meta-GGA functional, with spin. DFT starts from a learned potential's guess (PET-MAD or PET-OMat) where that lies near the starting structure, and from the starting structure too where the guess goes far. A few collinear magnetic orders are tried wherever a moment survives, and the relaxation keeps the starting symmetry unless such an order lowers it. All this is at 0 K, for perfectly ordered crystals, without zero-point energy, spin–orbit coupling, a Hubbard U or long-range dispersion forces. VASP gives the energies, forces and stresses, and our own optimiser moves the atoms and the cell, with the stress corrected for the finite cutoff.", "caveats": ["In our tests this functional took one or more elements, which it isn't run on, to energies that seem too low by over 0.1 eV per atom. A compound could do the same."]}, "values": {"volume_Å3_per_atom": 29.27, "density_g_per_cm3": 5.97, "formation_energy_eV_per_atom": -1.266, "band_gap_eV": 0.0, "magnetic_order": "none"}, "structure": {"cell": {"a": 6.164}, "sites": [["Y", "4a", 0, 0, 0], ["Sb", "4b", 0.5, 0.5, 0.5]], "relaxed_in": "revTPSS", "starting_structure": "a measured one from the Crystallography Open Database", "before_relaxation": {"space_group": "Fm-3m", "cell": {"a": 6.164}, "sites": [["Y", "4a", 0, 0, 0], ["Sb", "4b", 0.5, 0.5, 0.5]]}}, "measured": ["Measured at an unlisted temperature: a = 6.164 Å (Schmidt and McMasters, Journal of the Less-Common Metals 21, 415, 1970; COD 1539216). The relaxed volume is the same."], "notes_on_the_results": {"notes": ["Relaxed YSb: space group Fm-3m, 2 atoms in the primitive cell, 29.27 Å³ per atom, 5.97 g/cm³", "Neighbours: Y has 6 Sb at 3.08 Å [octahedron]. Sb has 6 Y at 3.08 Å [octahedron].", "Formation energy: −1.266 eV per atom, from hcp Y (space group P6_3/mmc) and rhombohedral Sb (space group R-3m).", "Magnetism: no moments. No lower state came from starting with parallel spins.", "Band gap (revTPSS): none, so it is a metal. Its electrons could fill whole bands, but these overlap the next by at least 1.21 eV. The density of states at the Fermi level, averaged over about 0.1 eV, is 0.14 per eV per atom."]}, "run_times": {"this_calculation": ["VASP, revTPSS single point, 3 runs (2 atoms, light settings): from 17 s (9×9×9 k-mesh) to 97 s (5×5×5 k-mesh, spin-polarised) on 4 vCPUs, summing to 2.5 min.", "The learned potential PET-OMat, finite-difference Hessian to precondition DFT's relaxation, 2 runs (2 atoms): 10 to 11 s each on 4 vCPUs (AMD EPYC).", "VASP, revTPSS relaxation, 2 runs (2 atoms): 1.9 min (9×9×9 k-mesh, 2 steps) and 2.9 min (12×12×12 k-mesh, 3 steps) on 4 vCPUs (AMD EPYC).", "VASP, revTPSS single point with band energies (2 atoms, 9×9×9 k-mesh, bands at 72 k-points): 2.0 min on 4 vCPUs (Intel Xeon).", "Together these used 39 vCPU-minutes."]}}